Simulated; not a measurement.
{"material": "amorphous Sn₆₇Ge₁₈Zn₉Al₆ oxide", "nominal_atomic_percent": {"Al": 2.08, "Ge": 6.25, "O": 65.28, "Sn": 23.26, "Zn": 3.12}, "how_its_cells_were_made": "The learned potential PET-MAD-S 1.6 cooled 6 melts of about 99 atoms (starting temperature 2900 to 3700 K) at 63 to 82 K/ps, with its pressure corrected to DFT's, to 45% of their starting temperature, and then to 300 K in a few ps. VASP, in r²SCAN+rVV10 without spin, then relaxed each glass's atoms and volume at 0 K. Springs kept the hot anions from pairing. So fast a quench leaves more disorder than a real glass has, and the composition may really crystallise or unmix.", "cell": "Number 6 of 6. One cell's values scatter about the glass's.", "atoms_in_the_cell": {"Al": 2, "Ge": 6, "O": 65, "Sn": 23, "Zn": 4}, "structure": {"method": "A learned potential's quench, last relaxed in r²SCAN+rVV10 by our DFT code.", "cubic_cell_side_angstrom": 10.756, "positions_angstrom": {"Al": [[6.17, 9.85, 8.33], [4.7, 10.75, 1.05]], "Ge": [[9.12, 4.76, 6.5], [8.77, 8.59, 4.74], [7.85, 4.41, 2.91], [4.47, 1.5, 9.05], [5.08, 4.79, 8.59], [9.82, 6.06, 9.12]], "O": [[1.32, 0.32, 6.42], [7.65, 10.1, 4.81], [3.25, 10.48, 4.88], [0.51, 10.13, 9.09], [7.29, 3.12, 3.9], [6.47, 4.99, 1.92], [5.48, 5.47, 10.26], [0.67, 10.52, 3.42], [7.7, 8.98, 8.52], [6.42, 10.65, 1.4], [10.45, 7.69, 4.58], [4.0, 3.24, 9.1], [1.81, 4.57, 0.19], [5.32, 8.86, 9.47], [5.57, 1.33, 4.51], [4.52, 7.54, 5.82], [8.82, 8.71, 2.92], [8.77, 1.16, 2.77], [1.83, 5.39, 3.67], [2.18, 8.38, 3.87], [8.54, 5.84, 3.57], [5.53, 8.48, 3.28], [4.25, 1.6, 7.16], [9.32, 10.41, 0.47], [3.29, 10.72, 8.79], [9.41, 3.25, 7.43], [6.26, 0.83, 8.86], [2.48, 7.64, 9.55], [7.18, 1.93, 6.45], [3.82, 3.32, 4.8], [7.5, 4.73, 5.9], [1.61, 0.15, 0.59], [3.6, 0.48, 2.4], [0.88, 2.16, 9.04], [5.98, 6.38, 7.98], [9.31, 0.63, 7.86], [3.54, 6.68, 2.17], [10.47, 3.83, 3.07], [6.76, 3.7, 8.82], [3.38, 5.42, 8.54], [4.29, 1.23, 10.72], [10.56, 4.83, 5.45], [0.06, 6.14, 1.65], [1.15, 8.43, 1.08], [5.32, 9.88, 6.81], [9.84, 1.66, 5.14], [5.05, 4.49, 6.77], [1.59, 3.21, 6.95], [0.83, 5.67, 8.32], [9.85, 9.32, 6.19], [6.65, 7.65, 0.95], [2.47, 5.91, 5.97], [5.22, 5.76, 4.12], [9.11, 6.16, 7.51], [10.05, 4.49, 9.89], [8.67, 3.99, 1.35], [8.89, 1.94, 10.09], [3.69, 9.29, 0.86], [10.15, 7.77, 9.42], [1.69, 2.3, 4.1], [7.44, 7.7, 5.49], [6.57, 2.55, 0.65], [0.15, 2.17, 1.23], [8.1, 6.07, 10.02], [2.09, 8.68, 6.81]], "Sn": [[7.9, 2.08, 8.33], [10.71, 4.21, 1.01], [10.76, 0.92, 10.4], [5.45, 2.77, 5.94], [2.33, 6.89, 7.72], [1.89, 4.09, 5.2], [7.14, 4.35, 0.02], [1.91, 3.99, 9.0], [0.1, 1.77, 7.05], [10.69, 1.78, 3.25], [7.82, 1.3, 4.6], [10.55, 5.88, 3.64], [3.37, 10.44, 6.83], [0.95, 9.39, 5.2], [3.58, 1.48, 4.03], [6.12, 6.22, 5.95], [7.89, 1.15, 0.94], [9.63, 9.32, 8.23], [3.35, 6.76, 4.29], [5.51, 6.71, 2.27], [6.53, 7.34, 9.71], [2.22, 9.69, 2.27], [2.27, 9.48, 10.09]], "Zn": [[10.05, 8.8, 1.42], [2.0, 6.53, 0.89], [7.08, 9.1, 2.27], [5.79, 9.09, 5.11]]}}, "density": {"method": "The volume that VASP's r²SCAN+rVV10 gave after the learned potential's quench.", "known_error": "It was 4% from the measured density (root mean square) in 45 oxide glasses and dense films.", "g_per_cm3": 6.03}, "thermal_conductivity": {"method": "Calculated by the harmonic theory of Allen and Feldman, in r²SCAN+rVV10 without spin, by our plane-wave PAW DFT code. That relaxed the cell's atoms again at its volume, to 0.003 eV/Å, and found its force constants by perturbation theory, at 500 eV and Γ. They were interpolated to 4×4×4 wavevectors, with the long-ranged forces of the Born charges. A mode's diffusivity sums its couplings to the others by the heat flux, and we gave that sum's delta function a Gaussian's standard deviation of 1.1 meV, which is four spacings of the lower half of the modes. The modes have Bose–Einstein statistics, and the structure is frozen at every temperature. Anharmonicity, the long free paths of sound waves, any electrons' heat and a film's interfaces are left out.", "known_error": "It usually reads low, and it failed its check on films. For about 55 bulk oxide glasses at room temperature, it gave a median 0.8 of the measured value, and 0.65 to 1.1 for eight in ten. About a quarter of those were measured as diffusivities, which we multiplied by our own heat capacities. For 19 oxide and nitride films the median was 0.8 too, but that range was 0.5 to 1.6, and it predicted the changes between one laboratory's films no better than assuming none. In–Zn and In–Ga–Zn oxides read 0.45 to 0.75, and no oxide of Hf or Zr could be checked. Other temperatures are nearly unchecked, and the cold values can be much lower still, as Si₃N₄'s was at 100 K.", "at_300_k_w_per_m_k": 0.808, "along_x_y_and_z_at_300_k_w_per_m_k": [0.802, 0.789, 0.832], "by_temperature_w_per_m_k": {"100 K": 0.43, "150 K": 0.579, "200 K": 0.683, "250 K": 0.756, "300 K": 0.808, "400 K": 0.872, "500 K": 0.908, "600 K": 0.929}}, "dielectric_response": {"method": "Perturbation theory in r²SCAN+rVV10 by our DFT code, on a shifted 2×2×2 mesh, with the ions' part from the harmonic modes at Γ. One soft mode can dominate that part in a cell.", "known_error": "These weren't themselves checked against measurements. In 356 oxide cells both constants were a median 2% above those of a method in VASP, whose static constant erred by about 25% against measured oxides. That one was 1.6 to 1.8 times too high for five of nine films with much La or Zr, and only 0.4 to 0.6 of the four highest measured constants, those of Nb₂O₅, SrTa₂O₆, LaLuO₃ and a bismuth borate.", "electronic_dielectric_constant": 4.06, "static_dielectric_constant": 13.0, "mean_born_charges_e": {"Al": 2.85, "Ge": 3.73, "O": -2.02, "Sn": 4.1, "Zn": 2.26}}, "run_times": ["r²SCAN+rVV10 relaxation, perturbation theory with a field and Allen–Feldman sums in our DFT code (100 atoms): 744 s on 16 vCPUs (AMD EPYC)."]}